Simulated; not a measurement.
{"fragment": "Ru(C6H6)(chd)", "formula": "RuC12H14", "abbreviations": {"chd": "1,3-cyclohexadiene, C6H8", "C6H6": "benzene, C6H6"}, "face": "Ru(10-11)", "about": "Part of a network of reactions for the thermal atomic layer deposition of Ru on itself. The slab was cut from the crystal at rev-vdW-DF2's lattice (a = 2.711, c = 4.276 Å), and is 6.5 Å thick, with its lowest 50% of atoms held. In rev-vdW-DF2 its surface energy is 10% above that of the lowest face that was tried, (0001). In rev-vdW-DF2's tests of this slab with Cl, CO and an adatom, a finer k-mesh than the energies' moved an energy of adsorption by up to 0.02 eV (1.0%), a wider cell (where the site was the same) by 0.008 eV (0.4%), and more held layers by 0.09 eV (4.8%), where the percentages are of those energies' mean size.", "method": "Plane-wave PAW DFT. rev-vdW-DF2 made the structures and vibrations, from starts that learned potentials proposed, and r²SCAN+rVV10, optB88-vdW and RPBE are single points on those structures. optB88-vdW is close kin to rev-vdW-DF2, so their agreement shows little, and RPBE has no dispersion, so it binds large fragments too weakly. A star marks what is adsorbed. Each fragment is alone in its cell on a clean face, where a film that grows is crowded and rough. Energies are electronic, with no zero-point energy unless they say so. The slab is Ru96, with its lowest 48 atoms held, in a cell of 1.59 nm² by 27.5 Å, with a dipole correction. Its k-mesh is 2×2 shifted for structures and 2×2 shifted for energies, which are extrapolated from a Gaussian smearing of 0.2 eV. Each energy had a search for lower electronic states. rev-vdW-DF2's also tested for a magnet, and the other methods have spin only where it found one. Free molecules and solids were relaxed in rev-vdW-DF2 too, in cells and meshes of their own, and each method has one cutoff for them and the slab. Atoms count as bonded within 1.22 times the sum of their covalent radii plus 0.1 Å, and hollows of different stacking aren't told apart. Wavenumbers are with the slab held still, so by the reduced mass the stretch of a bond to one of its atoms is too low, by up to about half where that atom is much the lighter.", "search": "The learned potential PET-MAD relaxed 112 starts, which were made by bringing the free molecule down onto the face, so a form that lies behind a barrier isn't among them. It then tried 96 changes to the lowest. Another learned potential relaxed 144 more starts. DFT relaxed 4 of the proposed structures. Its metal stayed off the slab. ", "known_errors": ["Against 9 binding energies of H, O and small molecules on Ru, Rh and Ir, derived from measurements, the mean absolute error was 0.33 eV (29% of the mean size) in rev-vdW-DF2, 0.49 (43%) in r²SCAN+rVV10, 0.33 (29%) in optB88-vdW and 0.29 (25%) in RPBE. In rev-vdW-DF2, all of them were too strong. RPBE's error is mostly that of NH₃ and two alkanes, which it binds too weakly or not at all. In rev-vdW-DF2, 7 differences between them of over 0.2 eV (0.61 on average) were 25% off, and 100% had the right sign. So rev-vdW-DF2 missed our pass mark (0.2 eV and 25%, with differences under 50% off and 85% right in sign). Trends between faces are barely tested. No measured case had a halogen, a precursor or a large ligand, or was on Mo or a compound.", "In all 26 whole reactions that were checked against tabulated enthalpies (of metal halides, carbonyls and RuO₄), all four methods put the way from the gaseous precursor to the film too far uphill, by a mean 1.6 to 1.9 eV a molecule (47% to 57% of the mean size). Their spread doesn't show this error, and how it's shared among the steps is unknown.", "A random 75 early fragments were searched again, about three times as hard and from another seed. In rev-vdW-DF2 that found a state over 0.1 eV lower (3% of a mean formation energy) in 6 of them, by at most 0.8 eV. The larger ones among them had had about 50 to 65 starts on PET-MAD, where later ones have 112."], "adsorption_energy_eV": {"reaction": "Ru(C6H6)(chd)(g) → Ru(C6H6)(chd)*", "rev-vdW-DF2": -1.96, "r²SCAN+rVV10": -2.35, "optB88-vdW": -1.88, "RPBE": -0.14, "range": "2.21 eV, 140% of their mean size (0.47 eV without RPBE)", "signs": "agree"}, "formation_energy_eV": {"reaction": "Ru(solid) + 12 CH4(g) → Ru(C6H6)(chd)* + 17 H2(g)", "rev-vdW-DF2": 11.8, "r²SCAN+rVV10": 13.07, "optB88-vdW": 11.85, "RPBE": 15.19, "range": "3.39 eV, 26% of their mean size (1.27 eV without RPBE)", "signs": "agree"}, "desorption": {"about": "Whole, by detailed balance with an ideal gas, assuming that every collision sticks with no barrier, on 15 sites a nm². It may react sooner. The adsorbate's atoms vibrate harmonically on a rigid slab, with imaginary modes and those under 50 cm⁻¹ raised to that, which understates the entropy of what is loosely bound.", "°C": [200, 300, 400], "rev-vdW-DF2_zero_point_change_on_adsorbing_eV": -0.06, "free_energy_of_adsorption_at_10_Pa_eV": {"rev-vdW-DF2": [-0.58, -0.3, -0.01], "r²SCAN+rVV10": [-0.97, -0.68, -0.4], "optB88-vdW": [-0.51, -0.22, 0.06]}, "log10_rate_constant_per_s": {"rev-vdW-DF2": [-2.5, 1.1, 3.5], "r²SCAN+rVV10": [-6.7, -2.4, 0.6], "optB88-vdW": [-1.7, 1.7, 4.1], "range": [5.0, 4.1, 3.5]}, "unbound_at_this_structure_or_too_weakly_bound_for_a_rate_in": ["RPBE"]}, "in_rev-vdW-DF2": {"bonded": "C to 1 Ru (×5)", "bonds_to_the_slab_Å": {"C18–Ru(s)": [2.23], "C20–Ru(s)": [2.23], "C22–Ru(s)": [2.24], "C24–Ru(s)": [2.24], "C26–Ru(s)": [2.23]}, "own_bonds_Å": {"Ru1–C2": 2.12, "Ru1–C4": 2.12, "C2–C4": 1.43, "Ru1–C6": 2.15, "C4–C6": 1.43, "C6–C8": 1.52, "C8–C11": 1.54, "Ru1–C14": 2.14, "C2–C14": 1.43, "C11–C14": 1.52, "Ru1–C16": 2.1, "Ru1–C18": 2.32, "C16–C18": 1.45, "Ru1–C20": 2.31, "C18–C20": 1.48, "Ru1–C22": 2.37, "C20–C22": 1.48, "Ru1–C24": 2.31, "C22–C24": 1.48, "Ru1–C26": 2.31, "C16–C26": 1.45, "C24–C26": 1.48}, "bader_charge_e": -0.1, "bader_charges_e": {"Ru1": 0.68, "C2": -0.1, "C4": -0.1, "C6": -0.11, "C8": 0.05, "C11": 0.05, "C14": -0.11, "C16": -0.07, "C18": -0.16, "C20": -0.2, "C22": -0.18, "C24": -0.2, "C26": -0.16}, "work_function_eV": {"clean": 5.2, "with_it": 4.05}, "d_band_centre_of_the_bonded_atoms_when_clean_eV": -1.37, "largest_move_of_a_slab_atom_Å": 0.14, "wavenumbers_cm-1": "34 46 64 70 84 108 112 118 172 212 238 335 339 383 387 390 417 435 449 514 515 536 546 571 612 685 781 798 804 818 825 829 848 854 861 869 887 890 899 918 932 955 982 993 1004 1054 1057 1058 1098 1103 1126 1165 1223 1239 1241 1265 1299 1313 1323 1331 1353 1364 1384 1415 1416 1442 1450 2899 2912 2955 2973 2975 3030 3032 3049 3052 3054 3065 3072 3074 3078", "poses_and_their_eV_above_it_on_the_structures_mesh": [["C to 1 Ru (×5)", 0.0], ["C to 2 Ru (×2); C to 1 Ru (×4)", 0.12], ["C to 1 Ru (×5)", 0.25]], "structure_Å": "Ru1 0.00 0.00 3.96; C2 0.12 -1.05 5.80; H3 0.47 -2.08 5.83; C4 1.04 0.05 5.81; H5 2.12 -0.13 5.84; C6 0.46 1.33 5.58; H7 1.15 2.16 5.39; C8 -0.85 1.72 6.24; H9 -1.28 2.58 5.71; H10 -0.66 2.05 7.27; C11 -1.85 0.54 6.22; H12 -2.17 0.28 7.25; H13 -2.77 0.82 5.68; C14 -1.25 -0.69 5.56; H15 -1.94 -1.51 5.36; C16 1.24 -1.04 2.62; H17 2.05 -1.72 2.88; C18 1.56 0.34 2.28; H19 2.52 0.73 2.61; C20 0.44 1.29 2.10; H21 0.60 2.34 2.33; C22 -0.96 0.81 1.95; H23 -1.76 1.49 2.27; C24 -1.19 -0.64 2.09; H25 -2.20 -0.98 2.32; C26 -0.06 -1.59 2.28; H27 -0.29 -2.60 2.60; Ru(s) 1.31 0.77 0.10; Ru(s) -1.34 1.13 -0.23; Ru(s) -0.52 -1.42 0.10"}, "run_times": ["a search for a fragment's poses with the learned potential PET-MAD (123 atoms): 1,108 s on 16 vCPUs (AMD EPYC).", "relaxations with a learned potential, and not DFT (123 atoms): 35 s on one shared H100.", "rev-vdW-DF2 relaxation of a slab, 5 runs (96 to 123 atoms): 107 to 2,299 s each on 16 vCPUs (AMD EPYC, Intel Xeon).", "rev-vdW-DF2 single point on a slab, with a search for lower electronic states, 3 runs (96 to 123 atoms): 41 to 2,938 s each on 16 vCPUs (AMD EPYC, Intel Xeon).", "r²SCAN+rVV10 single point on a slab, with a search for lower electronic states, 2 runs (96 to 123 atoms): 284 to 752 s each on 16 vCPUs (AMD EPYC, Intel Xeon).", "optB88-vdW single point on a slab, with a search for lower electronic states, 2 runs (96 to 123 atoms): 58 to 96 s each on 16 vCPUs (AMD EPYC).", "RPBE single point on a slab, with a search for lower electronic states, 2 runs (96 to 123 atoms): 48 to 96 s each on 16 vCPUs (AMD EPYC, Intel Xeon).", "rev-vdW-DF2 force constants of an adsorbate by finite differences in the DFT code, 5 runs (123 atoms): 1,411 to 3,091 s each on 16 vCPUs (AMD EPYC, Intel Xeon)."]}